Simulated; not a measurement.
{"formula": "C7H5ClO2Os", "space_group": "P2_1/c", "property": "Bader charges", "method": {"name": "r²SCAN+rVV10, with Bader's analysis of the density", "program": "our DFT code", "known_error": "In our tests on over 100 crystals, our DFT code's and VASP's mean charges of an element differed by 0.01 e in the median, and by about 0.3 e at most, in perchlorates, where our DFT code's match a calculation with all the electrons."}, "notes": ["Sites are numbered by element in the order of the structure's list, and are given only where an element's atoms differ by 0.05 e or more.", "A Bader charge is not an oxidation state: in a salt it's usually smaller, and in an alloy it also counts how the atoms share the space.", "Our own script averages the atoms' charges, and gives any maximum of the density on a bond between two like atoms of a non-metal or metalloid to those atoms.", "The values leave out spin–orbit coupling.", "The remaining notes are on the crystal's structure and ground state.", "In a crystal of molecules, the gap in r²SCAN+rVV10 was typically 35 to 45% narrower than by G₀W₀ in our tests."], "structure": {"cell": {"a": 6.429, "b": 10.332, "c": 11.885, "beta": 97.46}, "sites": [["Os", "4e", 0.0592, 0.2415, 0.4171], ["H", "4e", 0.1224, 0.6836, 0.3803], ["H", "4e", 0.1897, 0.5248, 0.5623], ["H", "4e", 0.21, 0.5715, 0.9533], ["H", "4e", 0.3143, 0.6698, 0.7464], ["H", "4e", 0.3155, 0.5807, 0.18], ["C", "4e", 0.1721, 0.713, 0.4668], ["C", "4e", 0.2064, 0.6288, 0.5629], ["C", "4e", 0.2188, 0.6569, 0.0062], ["C", "4e", 0.2281, 0.1271, 0.8707], ["C", "4e", 0.2714, 0.706, 0.6616], ["C", "4e", 0.2787, 0.6629, 0.125], ["C", "4e", 0.2667, 0.1918, 0.5336], ["O", "4e", 0.3263, 0.0402, 0.847], ["O", "4e", 0.382, 0.1615, 0.6116], ["Cl", "4e", 0.1711, 0.0884, 0.2838]], "relaxed_in": "r²SCAN+rVV10", "starting_structure": "a measured one from the Crystallography Open Database"}, "values": {"mean_charges_e": {"Os": 1.07, "H": 0.14, "C": 0.17, "O": -1.2, "Cl": -0.58}, "charges_of_unlike_sites_e": {"C1": -0.15, "C2": -0.13, "C3": -0.16, "C4": 0.96, "C5": -0.15, "C6": -0.12, "C7": 0.96}, "mean_basin_volumes_Å3": {"Os": 16.7, "H": 5.7, "C": 10.6, "O": 19.3, "Cl": 32.4}}, "ground_state": {"method": "r²SCAN+rVV10", "program": "our DFT code", "energy_above_hull_meV_per_atom": 252, "magnetic_order": "none"}, "notes_on_the_results": {"notes": ["The basins leave out 3% of the cell, where the density is under 0.001 electrons per bohr³."]}, "run_times": {"this_property": ["Our DFT code, r²SCAN+rVV10 single point with Bader charges (64 atoms, 54 k-points): 56 s on 16 vCPUs (Intel Xeon)."]}}